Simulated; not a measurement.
{"formula": "CaV0.5Zr0.5O3", "space_group": "Pnma", "property": "random alloy", "of": {"alloy": "CaV1-xZrxO3", "x": 0.5}, "method": {"name": "r²SCAN+U (U = 1 eV on V) on a special quasirandom cell of 80 atoms, at 0 K and without the entropy of mixing; the gap is HSE06's without spin–orbit coupling, from that cell's highest filled level to its lowest empty one", "program": "The DFT code, and icet 4.0 for the arrangement", "known_error": "In our tests on seven magnetic oxides of Ti or V, HSE06's gap was 0.9 to 2.2 eV wider than the measured one."}, "notes": ["The gap is that of one small arrangement, whose outermost levels may lie on a few atoms, so it can differ in a larger cell.", "HSE06 can hold up the moments of an open d shell, and open a false gap in a compound that is really a metal, or make a real gap far too wide.", "r²SCAN+U can choose the wrong magnetic order for an end member, or give one to a crystal that really has none.", "The distances are means over each shared site's 6 nearest atoms."], "caution": "Some of these results are doubtful; see the notes after them.", "values": {"band_gap_eV": 2.44, "mixing_energy_meV_per_atom": 27.1, "interaction_parameter_eV_per_shared_site": 0.541, "formation_energy_eV_per_atom": -3.286, "net_spin_moment_μB_per_atom": 0.0, "mean_sizes_of_spin_moments_in_atomic_spheres_μB": {"V": 0.77}, "density_g_per_cm3": 4.44, "volume_Å3_per_atom": 11.9, "volume_above_vegards_law_percent": 0.8, "mean_nearest_neighbour_distances_Å": {"V–O": 1.96, "Zr–O": 2.08}}, "structure": {"cell": {"a": 5.583, "b": 7.817, "c": 5.452}, "sites": [["Ca", "4c", 0.0475, 0.25, 0.4903], [{"V": 0.5, "Zr": 0.5}, "4a", 0, 0, 0], ["O", "4c", 0.4702, 0.25, 0.5906], ["O", "8d", 0.2074, 0.5474, 0.7002]], "relaxed_in": "r²SCAN+U", "starting_structure": "one between the relaxed CaVO3 and CaZrO3, both begun in the structure of CaVO3, which is a calculated one from the Materials Project"}, "ground_state": {"method": "r²SCAN+U", "program": "dft", "energy_above_hull_meV_per_atom": 29}, "notes_on_the_results": {"notes": ["The cell's spins were started in the antiferromagnetic order that was found for CaVO3, with its ions' orbitals filled as in the end members. No other start was tried, so a lower state may exist, and a real alloy's spins may be disordered. The mixing energy is taken from each end member's own lowest state, which for CaZrO3 has no moments.", "A U can give moments to a compound with one d electron that really has none, as it does the metal SrVO₃, and VO₂, whose ions really pair. An end member here has similarly small moments, so the alloy's values may share that doubt.", "The structure is the supercell's average, in CaVO3's symmetry, and the atoms lie up to 0.22 Å from its sites. A learned potential took the relaxation's first steps, and DFT finished it.", "The formation energy is relative to fcc Ca, V's fitted energy, ω-Zr (not its usual form) and O₂'s fitted energy."]}, "run_times": {"this_property": ["r²SCAN+U single point, 5 runs (20 atoms): from 13 s (150 k-points, light settings) to 21 s (36 k-points, spin-polarised) on 4 vCPUs (AMD EPYC), summing to 77 s.", "r²SCAN+U single point, 22 runs (spin-polarised): from 10 s (20 atoms, 192 k-points, light settings) to 60 s (40 atoms, 96 k-points, light settings) on 16 vCPUs, summing to 9.4 min.", "r²SCAN+U search for the lowest filling of the orbitals, 2 runs (20 atoms, 18 k-points, spin-polarised, light settings): 15 s to 5.1 min each on 4 vCPUs (AMD EPYC).", "r²SCAN+U relaxation, 2 runs (20 atoms, spin-polarised): 18 s (96 k-points, 10 steps) and 42 s (200 k-points, 8 steps) on 16 vCPUs (AMD EPYC).", "r²SCAN+U single point with band energies, 3 runs (20 atoms, 200 k-points, spin-polarised): from 16 s (bands at 10 k-points) to 32 s (bands at 181 k-points) on 16 vCPUs (AMD EPYC), summing to 73 s.", "The learned potential PET-MAD, first guess at the structure, which DFT may not use (20 atoms): 12 s on 4 vCPUs (AMD EPYC).", "r²SCAN single point, 3 runs (20 atoms): from 14 s (36 k-points, spin-polarised) to 17 s (150 k-points) on 4 vCPUs (AMD EPYC), summing to 46 s.", "r²SCAN relaxation, 2 runs (20 atoms): 14 s (36 k-points, 4 steps) and 16 s (24 k-points, 6 steps) on 4 vCPUs (AMD EPYC).", "r²SCAN single point with band energies, 2 runs (20 atoms, 150 k-points): 9 s (bands at 15 k-points) and 12 s (bands at 72 k-points) on 16 vCPUs (AMD EPYC).", "The learned potential PET-OMat, relaxations of the shaken end members, with the choice of their supercell (80 atoms): 44 s on 4 vCPUs (AMD EPYC).", "icet and the learned potential PET-OMat, search for a special quasirandom structure, and its relaxation to start DFT from (80 atoms): 61 s on 4 vCPUs (AMD EPYC).", "r²SCAN+U relaxation, with its SCF unconverged (80 atoms, 3×3×3 k-mesh, spin-polarised): 32 min on 16 vCPUs (AMD EPYC).", "r²SCAN+U relaxation, unconverged (80 atoms, 3×3×3 k-mesh, spin-polarised, 6 steps): 1.9 h on 32 vCPUs (AMD EPYC).", "r²SCAN+U relaxation (80 atoms, 3×3×3 k-mesh, spin-polarised, 6 steps): 12 min on 16 vCPUs (AMD EPYC).", "r²SCAN+U single point (80 atoms, 48 k-points, spin-polarised): 19 min on 16 vCPUs (AMD EPYC).", "r²SCAN+U single point with band energies, 3 runs (80 atoms, 48 k-points, spin-polarised): from 20 min (bands at 15 k-points) to 26 min (bands at 119 k-points) on 16 vCPUs (AMD EPYC), summing to 71 min.", "HSE06 single point with band energies (80 atoms, 8 k-points, bands at 1 k-point, spin-polarised): 5.2 min on 32 vCPUs (AMD EPYC).", "Together these used 102 vCPU-hours.", "Its runs, timed or not, include those on its pure end members."]}}